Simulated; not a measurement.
{"formula": "Ca2BiO2(AsO4)", "space_group": "Cmc2_1", "property": "point defect", "of": {"defect": "Ca on Bi's site"}, "method": {"name": "HSE06 supercell at one k-point, with the atoms held where r²SCAN left them after a search in PBEsol, and corrected for its size", "program": "VASP 6.6.1, with our DFT code for the band gap and the permittivities, and pydefect 0.10.1 for the correction", "known_error": "This sort of defect wasn't checked systematically, but donors' levels deeper than 0.1 eV were 0.3 eV from measured ones on average, and anion vacancies' 0.5 eV; it binds localised holes less deeply than our study in r²SCAN, by up to 2 eV in the widest gaps."}, "notes": ["Charges from +3 to −1 were calculated, in a supercell of 80 atoms whose images lie 10.5 Å apart. There, at one mean-value k-point, away from Γ, VASP relaxed 14 defect structures with PBEsol, and then, with r²SCAN, the best at each charge that the defect held. A relaxation stops, often at its first step in the second functional, once it is predicted to gain under 4 meV more in the first or 8 meV in the second, and that gain is counted. One that runs out of steps may have up to 50 meV left. The size correction (after Kumagai and Oba) uses a static permittivity of 9.8 to 14.9 by axis.", "This Ca has no valence electron left to give once the defect's charge is −1, so at +1 the further holes are on the host's atoms. Only the nearest neighbours are listed, so longer bonds may be left out.", "In such a compound of Bi, HSE06's gap may be too wide as well as too narrow, and the levels' depths err with it.", "The remaining notes are on the crystal's structure and ground state.", "With spin–orbit coupling a gap in r²SCAN is usually too narrow, so it needn't be nearer the real one than the gap without."], "caution": "Some of these results are doubtful; see the notes after them.", "values": {"host_band_gap_eV": 4.53, "stable_charges": null, "transition_levels": [{"charges": "+2/+1", "above_valence_band_eV": null, "below_conduction_band_eV": null}, {"charges": "+1/-1", "above_valence_band_eV": null, "below_conduction_band_eV": null}]}, "structure": {"cell": {"a": 8.872, "b": 11.927, "c": 5.553}, "sites": [["Ca", "8b", 0.1973, 0.1061, 0], ["Bi", "4a", 0, 0.4099, 0.0096], ["As", "4a", 0, 0.1821, 0.4561], ["O", "4a", 0, 0.0522, 0.3276], ["O", "4a", 0, 0.1823, 0.7599], ["O", "8b", 0.1523, 0.4977, 0.7498], ["O", "8b", 0.1566, 0.2447, 0.344]], "relaxed_in": "r²SCAN", "starting_structure": "a measured one from the Crystallography Open Database"}, "ground_state": {"method": "r²SCAN", "program": "our DFT code", "energy_above_hull_meV_per_atom": 0, "magnetic_order": "none"}, "notes_on_the_results": {"notes": ["VASP then ran HSE06 on five of the defect's structures and on the perfect cell, with the atoms held. Those are the states that were stable in r²SCAN or might become so, and the hybrid hasn't tested any other charge. The valence-band top is the perfect cell's highest level, moved by r²SCAN's step from its k-point to the true top, and the gap of 4.5 eV is HSE06's by our DFT code. These values leave out spin–orbit coupling, which narrows the ground state's gap by 0.35 eV.", "The study in r²SCAN has these doubts. The closed shell at a charge of +1 came out unstable beside a stable open one, from whose structure it wasn't started. So a lower form or spin of it may have been missed, and its energy and levels aren't settled. By this method a hole also traps itself in the perfect crystal, by 0.53 eV, so no more than the rest of its depth binds it to the defect. The hybrid ran only on its structures, so a level beside a charge of +1 isn't settled here either.", "As the Fermi level rises through the gap, the defect's charge seems to go from +2 to +1, then −1. (+2/+1) isn't settled, and came out 0.29 eV above the valence-band top and 4.24 eV below the conduction-band bottom. (+1/−1) isn't settled: at a charge of 0, the study in r²SCAN, with self-interaction taken out, traps its hole, and the hybrid binds it less than that study does, and by under 0.6 eV if at all, on a structure from that study. Whatever that state's energy, the charges +1 and −1 cross 0.76 eV above the valence-band top and 3.77 eV below the conduction-band bottom, so the acceptor level is at least that deep. The charge of +1 may not be stable at all, since the state at a charge of 0 may lie lower.", "Counting from the valence-band top, the study from r²SCAN's energies, in the same gap, has (+2/0) unsettled at 0.16 eV; (0/−1) at 1.27 eV. That study's energy at a charge of 0 isn't plain r²SCAN's, whose self-interaction tends to spread a carrier. The trapped hole's energy is taken from its orbital, as calculated in the same structure without that carrier. Not all of that study's levels are settled.", "At a charge of −1, it has 5 O at 2.30 to 2.79 Å, where Bi had 4 O at 2.20 to 2.24 Å. At a charge of +1, it has 7 O at 2.31 to 2.70 Å, where Bi had 4 O at 2.20 to 2.24 Å, and lies 0.4 Å off the site, and two O have formed a bond of 1.54 Å. At a charge of +2, with one unpaired electron and 86% of the atoms' spin on two O, it has 7 O at 2.32 to 2.67 Å, where Bi had 4 O at 2.20 to 2.24 Å, and lies 0.5 Å off the site, and two O have formed a bond of 1.38 Å.", "At a charge of +2, HSE06 leaves a force of 1.5 eV/Å, net of any in the perfect cell, on an atom, so that state might gain up to some tenths of an eV by relaxing. With self-interaction taken out, the study in r²SCAN traps a hole 1.27 eV from the valence-band top, at a charge of 0. Methods can differ by half an eV or more on such a carrier, even on one structure.", "That near the valence-band top, and at so high a charge, (+2/+1) may not lie in the gap at all, given the error of the correction for the cell's size.", "These further numbers aren't settled. A state at a charge of 0 isn't counted, since a carrier is bound less than in r²SCAN with its self-interaction taken out. If it is counted, then by HSE06's own states, at +2, +1, 0 and −1, the metastable (0/−1) lies 0.59 eV above the valence-band top. At a charge of 0 another structure lies 0.15 eV lower, but there a carrier has a wide orbital, which in so small a cell gains too much by exchange with itself.", "The remaining notes are on the crystal's structure and ground state.", "Without spin–orbit coupling, a wide gap in r²SCAN of an oxide of Bi is typically within about 10% of the measured edge of absorption."]}, "run_times": {"this_property": ["Our DFT code, r²SCAN single point (20 atoms, 36 k-points): 14 s on 4 vCPUs (AMD EPYC).", "Our DFT code, HSE06 single point with band energies (20 atoms, 36 k-points, bands at 2 k-points): 82 s on 16 vCPUs (AMD EPYC).", "Our DFT code, r²SCAN single point with band energies (20 atoms, 64 k-points, bands at 4 k-points): 23 s on 4 vCPUs (AMD EPYC).", "Our DFT code, r²SCAN DFPT Γ-point phonons, permittivity and Born charges with their ground state (20 atoms, 36 k-points, further k-points of its own for the field's response): 98 s on 4 vCPUs (AMD EPYC 9R45).", "pydefect, finite-size charge corrections, 24 runs: 2 to 4 s each on 4 vCPUs, summing to 60 s.", "Its runs, timed or not, include those on the perfect crystal, and the semilocal search for the defect's structures."]}}